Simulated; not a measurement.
{"formula": "Ni3V2O8", "space_group": "Cmce", "property": "relaxed structure and ground state", "method": {"name": "revPBE+D3", "program": "dft", "in_general": "The crystal is relaxed with density functional theory in a plane-wave PAW code, using revPBE+D3, with spin. That is revPBE, a GGA functional, with the D3(BJ) correction for dispersion forces. DFT starts from a learned potential's guess (PET-MAD or PET-OMat) where that lies near the starting structure, and from the starting structure too where the guess goes far. A few collinear magnetic orders are tried wherever a moment survives, and the relaxation keeps the starting symmetry unless such an order lowers it. All this is at 0 K, for perfectly ordered crystals, without zero-point energy, spin–orbit coupling or a Hubbard U."}, "caution": "Some of these results are doubtful; see the notes after them.", "values": {"volume_Å3_per_atom": 10.61, "density_g_per_cm3": 4.89, "formation_energy_eV_per_atom": -1.471, "band_gap_eV": 1.03, "least_direct_gap_eV": 1.08, "magnetic_order": "antiferromagnetic", "net_spin_moment_μB_per_formula_unit": 0.0, "largest_atomic_spin_moment_μB": 1.48}, "structure": {"cell": {"a": 5.891, "b": 11.424, "c": 8.197}, "sites": [["Ni", "4a", 0, 0, 0], ["Ni", "8e", 0.25, 0.1309, 0.25], ["V", "8f", 0, 0.1251, 0.6181], ["O", "8f", 0, -0.0002, 0.2465], ["O", "8f", 0, 0.2481, 0.2342], ["O", "16g", 0.2386, 0.1195, 0.4976]], "relaxed_in": "revPBE+D3", "starting_structure": "a measured one from the Crystallography Open Database", "before_relaxation": {"space_group": "Cmce", "cell": {"a": 5.933, "b": 11.385, "c": 8.239}, "sites": [["Ni", "4a", 0, 0, 0], ["Ni", "8e", 0.25, 0.131, 0.25], ["V", "8f", 0, 0.124, 0.62], ["O", "8f", 0, 0.001, 0.241], ["O", "8f", 0, 0.249, 0.233], ["O", "16g", 0.237, 0.121, 0.495]]}}, "measured": ["Measured at an unlisted temperature: a = 5.933 Å, b = 11.385 Å and c = 8.239 Å (Isasi, Journal of Alloys and Compounds 322, 89, 2001; COD 1526438). The relaxed volume is 0.9% smaller. In the measured cell, the relaxed fractional coordinates put every atom within 0.05 Å of its measured place."], "notes_on_the_results": {"notes": ["Relaxed Ni₃V₂O₈: space group Cmce, 26 atoms in the primitive cell, 10.61 Å³ per atom, 4.89 g/cm³", "Neighbours: Ni1 has 6 O (2 at 2.02 and 4 at 2.06 Å) [NiO₆ octahedron, angles 83 to 97°]. Ni2 has 6 O (2 at 2.00, 2 at 2.03 and 2 at 2.10 Å) [NiO₆ octahedron, angles 87 to 96°]. V has 4 O (2 at 1.72, 1 at 1.73 and 1 at 1.81 Å) [VO₄ tetrahedron]. O1 has 1 V at 1.81 Å and 3 Ni (1 at 2.02 and 2 at 2.10 Å). O2 has 1 V at 1.73 Å and 2 Ni at 2.00 Å. O3 has 1 V at 1.72 Å and 2 Ni at 2.03 and 2.06 Å. The shortest Ni–Ni distance is 2.93 Å, Ni–V 3.33 Å and V–V 3.45 Å.", "Formation energy: −1.471 eV per atom, from ferromagnetic fcc Ni (space group Fm-3m), bcc V (space group Im-3m) and O₂ molecules.", "D3's coefficients for Ni aren't steady in this crystal. As its lengths go from 85% to 102%, their change moves D3's energy by 20 meV per atom, by the program s-dftd3. In our tests of HSE06+D3, crystals in which it moved by over 8 meV per atom typically came out 2% larger in volume than in r²SCAN+rVV10, and others 3% smaller. So this cell and its energy may be false.", "Magnetism: undecided, since the lowest states are too close to rank with confidence. One has a net moment of 2.0 μB per formula unit, and the results here are for another, which is antiferromagnetic, with no net moment. Spins are opposed in half of the Ni1–Ni2 pairs at 2.93 Å and in all of the Ni2–Ni2 pairs at 2.95 Å. The moments within atomic spheres, whose radii are about 0.4 of each atom's shortest bond and so grow with it, are Ni1 ±1.48; Ni2 ±1.47; V ±0.03; O1 ±0.04; O3 ±0.07 and 0.00 μB.", "This is the lowest state found from 19 collinear starts. On the structure relaxed from parallel spins, rougher runs with fewer k-points give the states these energies in meV per Ni, by the share of pairs that are opposed: half of Ni1–Ni2 at 2.94 Å, none of Ni2–Ni2 at 4.92 Å, none of Ni1–Ni1 at 5.05 Å and all of Ni2–Ni2 at 5.09 Å, −8.4; this order (half of Ni1–Ni2 at 2.94 Å, none of Ni2–Ni2 at 4.92 Å, all of Ni1–Ni1 at 5.05 Å and all of Ni2–Ni2 at 5.09 Å), −8.3; half of Ni1–Ni2 at 2.94 Å, none of Ni2–Ni2 at 4.92 Å, none of Ni1–Ni1 at 5.05 Å and none of Ni2–Ni2 at 5.09 Å, −6.9; all of Ni1–Ni2 at 2.94 Å, all of Ni2–Ni2 at 4.92 Å, none of Ni1–Ni1 at 5.05 Å and none of Ni2–Ni2 at 5.09 Å, −3.2; parallel, 0. With each relaxed and with the full k-points, this state lies 9.0 meV per Ni below parallel spins. The list leaves out further states, from −6.7 up.", "Band gap (revPBE+D3): 1.03 eV, indirect, from the zone-boundary point k = (0, 1, 0) to the zone-boundary point k = (0, 0, 0.5). The least direct gap is 1.08 eV, at the zone-boundary point k = (0, 0, 0.5). Here k is in the reciprocal axes of the conventional cell."], "on_the_method": {"caveats": ["D3's coefficients for Ni aren't steady in this crystal. As its lengths go from 85% to 102%, their change moves D3's energy by 20 meV per atom, by the program s-dftd3. In our tests of HSE06+D3, crystals in which it moved by over 8 meV per atom typically came out 2% larger in volume than in r²SCAN+rVV10, and others 3% smaller. So this cell and its energy may be false.", "D3's coefficients change steeply with this crystal's size, which may have given it a false cell, energy, modulus or magnetic order."]}}, "run_times": {"this_calculation": ["The learned potential PET-OMat, first guess at the structure, which DFT may not use (26 atoms): 10 s on 4 vCPUs (AMD EPYC).", "revPBE+D3 single point, 12 runs (26 atoms): from 9 s (48 k-points, light settings) to 36 s (48 k-points, spin-polarised, light settings) on 4 vCPUs (AMD EPYC), summing to 4.3 min.", "revPBE+D3 single point, 12 runs (spin-polarised): from 8 s (52 atoms, 24 k-points, light settings) to 24 s (26 atoms, 160 k-points) on 16 vCPUs, summing to 3.0 min.", "revPBE+D3 relaxation, 3 runs (26 atoms, spin-polarised): from 9 s to 15 s (both of those: 45 k-points, 5 steps) on 16 vCPUs (AMD EPYC), summing to 39 s.", "revPBE+D3 single point with band energies, 3 runs (26 atoms, 144 k-points, spin-polarised): from 40 s (bands at 42 k-points) to 2.1 min (bands at 179 k-points) on 16 vCPUs, summing to 3.8 min.", "s-dftd3, D3 dispersion energies at several volumes (26 atoms): 2 s on 4 vCPUs (AMD EPYC).", "Together these used 2.3 vCPU-hours."]}}